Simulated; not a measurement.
{"formula": "Tl3InS2", "space_group": "C2/m", "property": "relaxed structure and formation energy", "method": {"name": "r²SCAN+rVV10", "program": "our DFT code", "known_error": "On layered crystals in our tests, it missed measured formation enthalpies by 0.08 eV per atom and volumes by 1.9% on average. Its competing phases and elements may have used any of our builds. Put on one zero, their energies agreed within 0.13 meV per atom in nine of ten, but about one magnetic run in fifty ended in another state."}, "notes": ["A learned potential took the relaxation's first steps, and DFT finished it. No distortion of lower symmetry was looked for, except any that an order of spins or orbitals brings, so the crystal may be unstable against one.", "The values with spin–orbit coupling rest on a further run, with no atom moved. All the others leave it out. In our tests on six compounds, our DFT code and VASP differed by 0.01 eV per atom on average in the coupling's effect on the formation energy.", "The hull is built from a list of measured and predicted phases of these elements, in the same method. Most of those were relaxed by a learned potential and then loosely by DFT, which in a few left the potential's cell as it was.", "Without spin–orbit coupling, which lowers free atoms of Tl, Pb, Bi and Po, the cohesive energy is too high.", "The states at the Fermi level are averaged over about 0.1 eV.", "A label such as Tl1 counts that element's sites, in the structure's order.", "The formation energy is relative to hcp Tl, fcc In and orthorhombic S₈.", "Our list of phases has no other structure of this formula, so none was compared."], "values": {"formation_energy_eV_per_atom": -0.404, "energy_above_hull_meV_per_atom": 72, "cohesive_energy_eV_per_atom": 3.05, "band_gap_eV": 0.0, "states_at_fermi_level_per_eV_per_atom": 0.09, "unenhanced_sommerfeld_coefficient_mJ_per_K2_per_mol_of_atoms": 0.21, "density_g_per_cm3": 7.67, "volume_Å3_per_atom": 28.58, "magnetic_order": "none", "formation_energy_with_spin_orbit_eV_per_atom": -0.351, "band_gap_with_spin_orbit_eV": 0.0, "states_at_fermi_level_with_spin_orbit_per_eV_per_atom": 0.11, "dimensions_of_bonding": 2, "is_polar": false, "nearest_neighbours_Å": {"In–S": 2.67, "Tl–S": 2.87}, "neighbours": {"Tl1": "3 S (2 at 2.87 and 1 at 2.96 Å) and 8 Tl at 3.75 to 3.94 Å", "Tl2": "3 S (2 at 2.92 and 1 at 3.11 Å), 2 In at 3.50 Å and 3 Tl (1 at 3.65 and 2 at 3.76 Å)", "Tl3": "3 S (1 at 2.88 and 2 at 2.94 Å) and 5 Tl (1 at 3.65, 2 at 3.75 and 2 at 3.85 Å)", "In": "3 S (1 at 2.67 and 2 at 2.76 Å), 1 In at 3.44 Å and 2 Tl at 3.50 Å", "S1": "2 In at 2.76 Å and 4 Tl (1 at 2.88, 2 at 2.94 and 1 at 2.96 Å) [SIn₂Tl₄ octahedron, angles 79 to 97°]", "S2": "1 In at 2.67 Å and 5 Tl (2 at 2.87, 2 at 2.92 and 1 at 3.11 Å) [SInTl₅ octahedron, angles 78 to 95°]"}, "lowest_mixture_of_other_formulas": [{"formula": "TlInS2", "space_group": "P6_3/mmc", "share_of_atoms": 0.667, "formation_energy_eV_per_atom": -0.714, "structure_is_from": "the Materials Project"}, {"formula": "Tl", "share_of_atoms": 0.333}], "energy_above_that_mixture_meV_per_atom": 72}, "structure": {"cell": {"a": 17.061, "b": 3.938, "c": 12.939, "beta": 127.9}, "sites": [["Tl", "4i", 0.0641, 0, 0.196], ["Tl", "4i", 0.1982, 0, 0.5996], ["Tl", "4i", 0.3336, 0, 0.9534], ["In", "4i", 0.4352, 0, 0.3329], ["S", "4i", 0.1293, 0, 0.8523], ["S", "4i", 0.3854, 0, 0.6101]], "relaxed_in": "r²SCAN+rVV10", "before_relaxation": {"source": "a calculated one from the Alexandria database", "space_group": "C2/m", "cell": {"a": 17.395, "b": 4.085, "c": 13.024, "beta": 126.5}, "sites": [["Tl", "4i", 0.0624, 0, 0.1929], ["Tl", "4i", 0.1939, 0, 0.5885], ["Tl", "4i", 0.3278, 0, 0.9503], ["In", "4i", 0.4366, 0, 0.3299], ["S", "4i", 0.1272, 0, 0.8552], ["S", "4i", 0.3847, 0, 0.6157]]}}, "notes_on_the_results": {"notes": ["Through its 3 S, Tl1 shares edges with 1 Tl and 2 In, and corners with 9 Tl (Tl–S–Tl 78 to 171°). Through its 3 S, Tl2 shares edges with 3 Tl, and corners with 6 Tl (Tl–S–Tl 78 to 171°) and 3 In. Through its 3 S, Tl3 shares edges with 2 Tl and 1 In, and corners with 5 Tl (Tl–S–Tl 79 to 169°) and 4 In. Through its 3 S, In shares edges with 3 Tl, and corners with 7 Tl and 2 In (In–S–In 91°).", "The strongest bonds, judged by their lengths, form layers, and the shortest contact between those is In–In at 3.44 Å.", "No moments survive from a start with parallel spins.", "It has no gap, as the valence and conduction bands overlap, by at least 0.41 eV.", "With spin–orbit coupling it has no gap, as the valence and conduction bands overlap by at least 0.42 eV. Without it there is none, as they overlap by at least 0.41 eV. The two overlaps come from different k-points, so a change in them needn't all be the coupling's."]}, "run_times": {"relaxation_and_ground_state": ["The learned potential PET-MAD, first guess at the structure, which DFT may not use (12 atoms): 15 s on 4 vCPUs (Intel Xeon).", "Our DFT code, r²SCAN+rVV10 single point, 3 runs (12 atoms): from 7 s (96 k-points, light settings) to 24 s (36 k-points, spin-polarised) on 4 vCPUs (AMD EPYC), summing to 49 s.", "Our DFT code, r²SCAN+rVV10 relaxation (12 atoms, 108 k-points, 10 steps): 4.4 min on 4 vCPUs (AMD EPYC 7571).", "Our DFT code, r²SCAN+rVV10 relaxation (12 atoms, 300 k-points, 2 steps): 12 s on 16 vCPUs (AMD EPYC).", "Our DFT code, r²SCAN+rVV10 single point with band energies (12 atoms, 135 k-points, bands at 203 k-points): 3 s on one H100 GPU.", "Our DFT code, r²SCAN+rVV10 single point with band energies, 2 runs (12 atoms, 135 k-points): 12 s (bands at 15 k-points) and 20 s (bands at 37 k-points) on 4 vCPUs.", "Our DFT code, r²SCAN+rVV10 single point with density of states (12 atoms, 81 k-points, 648-point k-mesh for the density of states): 10 s on 16 vCPUs (AMD EPYC).", "Our DFT code, r²SCAN+rVV10+SOC single point with density of states (12 atoms, 81 k-points, 648-point k-mesh for the density of states): 44 s on 16 vCPUs (Intel Xeon).", "Our DFT code, r²SCAN+rVV10+SOC single point with band energies (12 atoms, 81 k-points, bands at 12 k-points): 3 s on one H100 GPU.", "Together these used 42 vCPU-minutes and 6 s of an H100."]}}